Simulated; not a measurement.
{"formula": "Y3IrO6", "space_group": "R-3", "property": "effective masses", "method": {"name": "r²SCAN without spin–orbit coupling or phonons, as the bare bands' conductivity masses, averaged over each edge's carriers at 300 K", "program": "The DFT code and BoltzTraP2 26.3.1"}, "notes": ["A carrier's mass is the harmonic mean over directions.", "The distance to the next band is the least at one k-point, among the states within 0.1 eV of the edge.", "Spin–orbit coupling on its heavy atoms can change the masses markedly.", "Coordinates of k are in the reciprocal axes of the conventional cell.", "The remaining notes are on the crystal's structure and ground state.", "In our tests on compounds of Rh, Ir, Pd, Pt or Au with oxygen or a halogen, the gap in r²SCAN was typically 30 to 50% narrower than HSE06's, which may itself be too wide.", "With spin–orbit coupling a gap in r²SCAN is usually too narrow, so it needn't be nearer the real one than the gap without."], "caution": "Some of these results are doubtful; see the notes after them.", "values": {"electron_mass_mₑ": 4.9, "electron_masses_by_direction_mₑ": {"in the ab plane": 4.1, "along c": 7.6}, "electron_density_of_states_mass_mₑ": 11, "effective_density_of_conduction_states_at_300_K_per_cm3": 9.1e+20, "conduction_bottom_at": "zone-boundary point k = (0.5, 0.5, 0)", "distance_to_the_next_conduction_band_eV": 0.0, "hole_mass_mₑ": 8.5, "hole_masses_by_direction_mₑ": {"in the ab plane": 7.8, "along c": 10}, "hole_density_of_states_mass_mₑ": 12, "effective_density_of_valence_states_at_300_K_per_cm3": 1.1e+21, "valence_top_at": "zone-boundary point k = (0.5, 0.5, 0)", "distance_to_the_next_valence_band_eV": 0.01}, "structure": {"cell": {"a": 9.669, "c": 9.996}, "sites": [["Y", "18f", 0.0464, 0.267, 0.1865], ["Ir", "3a", 0, 0, 0], ["Ir", "3b", 0, 0, 0.5], ["O", "18f", 0.0305, 0.197, 0.8939], ["O", "18f", 0.0366, 0.2094, 0.4017]], "relaxed_in": "r²SCAN", "starting_structure": "a calculated one from the Alexandria database"}, "ground_state": {"method": "r²SCAN", "program": "dft", "energy_above_hull_meV_per_atom": 78, "magnetic_order": "none"}, "notes_on_the_results": {"on_the_method": {"known_error": "We have no test on bands as narrow as its electrons' and holes', whose masses depend strongly on the functional, and whose real carriers often hop as small polarons."}}, "run_times": {"this_property": ["r²SCAN single point with band energies, 5 runs (20 atoms, 54 k-points): from 7 s (bands at 46 k-points) to 25 s (bands at 109 k-points) on 16 vCPUs, summing to 87 s.", "BoltzTraP2, band interpolation and Boltzmann transport (20 atoms, 7 bands, 400 irreducible k-points): 5 s on 4 vCPUs (Intel Xeon).", "Together these used 24 vCPU-minutes."]}}